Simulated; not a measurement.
{"formula": "Tb3InS6", "space_group": "Pnnm", "property": "orbital make-up of the electronic states", "method": {"name": "r²SCAN, with Löwdin's projections of the states", "program": "our DFT code", "known_error": "In our tests on 61 crystals, our DFT code and VASP agreed within 0.05 eV on a centre and 1 point on a share nine times in ten, but another choice of orbitals often changes a share by 10 to 60% of itself, and typically moves a centre by 0.1 eV, or by 0.3 for an early metal's d and 0.7 for a metal's p."}, "notes": ["Our DFT code projects the states on free atoms' orbitals, made orthogonal by Löwdin's method, and our own script averages over energy, so counts and shares are approximate.", "A shell's centre is the mean energy of the middle 80% of its filled states, over all its element's atoms, and its marks are the means around their 10% and 90% points. Its count includes its share of the bonds, so a formally empty shell has one too.", "Energies are from the valence-band top, and states are counted down to −17 eV. A shell may have gaps between its marks, so its centre is a mean and needn't be a level. Weight in a distant band can pull a mark far out, and the centre too.", "The shares of the highest filled and the lowest empty state are means over any states that are degenerate with them. Those within 0.3 eV can differ, since a flatter band nearby can outweigh that state.", "The rest of the states lies in shells that aren't named, such as most elements' outer s, or in no orbital, as between the atoms. Most metals' empty p shells aren't projected on, so their neighbours' counts and shares take in part of that weight.", "The d shell of Tb is wide enough to take in part of the neighbours' states, so its weight in the filled states can be too high.", "These states are calculated without spin–orbit coupling, which would split In 5p.", "The remaining notes are on the crystal's structure and ground state.", "Tb is calculated as trivalent, with its 4f electrons held in the core, so their moment and levels are left out. Its PAW file is pslibrary's, regenerated with an added f projector that was set by agreement with VASP.", "The gap in r²SCAN is typically 20 to 30% too narrow, by our tests."], "values": {"filled_shells": {"Tb 5d": {"electrons_per_atom": 1.8, "centre_eV": null, "lower_mark_eV": null, "upper_mark_eV": -1.1}, "In 5s": {"electrons_per_atom": 0.9, "centre_eV": -6.25, "lower_mark_eV": -12.8, "upper_mark_eV": -2.8}, "In 5p": {"electrons_per_atom": 1.6, "centre_eV": null, "lower_mark_eV": null, "upper_mark_eV": -1.6}, "S 3p": {"electrons_per_atom": 4.7, "centre_eV": -2.28, "lower_mark_eV": -4.2, "upper_mark_eV": -0.7}}, "shares_within_0.3_eV_of_the_valence_band_top_percent": {"S 3p": 92, "Tb 5d": 4, "In 5p": 1, "the rest": 3}, "shares_within_0.3_eV_of_the_conduction_band_bottom_percent": {"Tb 5d": 80, "S 3p": 11, "In 5s": 1, "the rest": 7}, "shares_of_the_highest_filled_state_percent": {"S 3p": 95, "Tb 5d": 3, "the rest": 3}, "shares_of_the_lowest_empty_state_percent": {"Tb 5d": 83, "S 3p": 9, "In 5s": 1, "the rest": 8}}, "structure": {"cell": {"a": 13.525, "b": 16.493, "c": 3.856}, "sites": [["Tb", "4g", 0.2489, 0.1068, 0], ["Tb", "4g", 0.3106, 0.8539, 0], ["Tb", "4g", 0.4606, 0.2759, 0], ["In", "2a", 0, 0, 0], ["In", "2c", 0, 0.5, 0], ["S", "4g", 0.1122, 0.2536, 0], ["S", "4g", 0.1118, 0.8829, 0], ["S", "4g", 0.182, 0.7132, 0], ["S", "4g", 0.1917, 0.4796, 0], ["S", "4g", 0.4041, 0.5859, 0], ["S", "4g", 0.4798, 0.1046, 0]], "relaxed_in": "r²SCAN", "starting_structure": "a calculated one from the Materials Project"}, "ground_state": {"method": "r²SCAN", "program": "our DFT code", "energy_above_hull_meV_per_atom": 0, "magnetic_order_without_4f_moments": "none"}, "notes_on_the_results": {"notes": ["Part of Tb 5d lies far down, among the s bands, which pull its lower mark down to −11.9 eV, and can pull its centre too, which comes out at −3.59 eV, so neither is given as a value.", "Part of In 5p lies far down, among the s bands, which pull its lower mark down to −12.5 eV, and can pull its centre too, which comes out at −6.31 eV, so neither is given as a value.", "The remaining notes are on the crystal's structure and ground state.", "The crystal's relaxation began in space group P2_12_12 with 40 atoms in the primitive cell, and ended within 0.03 Å of the higher symmetry of space group Pnnm."]}, "run_times": {"this_property": ["Our DFT code, r²SCAN single point with density of states (40 atoms, 63 k-points, 240-point k-mesh for the density of states): 5.1 min on 16 vCPUs (AMD EPYC)."]}}